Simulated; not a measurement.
{"formula": "Au3In", "space_group": "I4/mmm", "property": "Mössbauer parameters", "of": {"nucleus": "197Au"}, "method": {"name": "r²SCAN", "program": "dft", "known_error": "Those of linear gold(I) were 11 to 38% too small, and those of square-planar gold(III) up to 1.9 mm/s off, most of all where the measured one is near zero."}, "notes": ["Spin–orbit coupling is left out, which can move the gradients at and beside Au and In. In our tests it moved some heavy elements' by next to nothing, and Bi's in Bi₂Se₃ by over half."], "structure": {"cell": {"a": 4.148, "c": 8.543}, "sites": [["Au", "2a", 0, 0, 0], ["Au", "4d", 0, 0.5, 0.25], ["In", "2b", 0, 0, 0.5]], "relaxed_in": "r²SCAN", "starting_structure": "a calculated one from the Alexandria database"}, "values": {"sites": {"Au1": {"isomer_shift_mm_per_s": null, "quadrupole_splitting_mm_per_s": -1.11, "Vzz_1e21_V_per_m2": -10.4, "asymmetry": 0, "Vzz_axis": "along c"}, "Au2": {"isomer_shift_mm_per_s": null, "quadrupole_splitting_mm_per_s": 0.31, "Vzz_1e21_V_per_m2": 2.94, "asymmetry": 0, "Vzz_axis": "along c"}}}, "ground_state": {"method": "r²SCAN", "program": "dft", "energy_above_hull_meV_per_atom": 9, "magnetic_order": "none"}, "notes_on_the_results": {"notes": ["The parameters are for atoms at rest. Velocities are for the γ ray of 77.3 keV. The splitting has the sign of eQVzz, for the ground level's tabulated quadrupole moment Q of +547 mb (Stone, IAEA, INDC(NDS)-0833, 2021). A site's number counts its element's sites in the structure's order.", "At Au1 the isomer shift comes out as +0.20 mm/s.", "At Au2 the isomer shift comes out as +0.10 mm/s.", "By Löwdin's projections in the DFT code, Au1's d orbitals hold 9.72 electrons, and dxy + dx²−y² − (dxz + dyz)/2 − dz² is −0.04, with z along the axis of Vzz; Au2's d orbitals hold 9.72 electrons, and dxy + dx²−y² − (dxz + dyz)/2 − dz² is +0.01, with z along the axis of Vzz. These counts move charge from anions to cations, so they compare only between sites with like neighbours, and to about 0.03 electron. A positive imbalance makes Vzz more positive, but uneven p orbitals, which aren't counted, often outweigh it.", "The isomer shift is against a source in Pt, from the density at the nucleus by a straight line that is fitted to the measured shifts of 12 sites. It misses those by nearly a fifth of their range, so the shift isn't given as a value.", "The remaining notes are on the crystal's structure and ground state.", "Another structure of this formula, a measured one (COD 1510500) in space group Pmmn, lies 8 meV per atom below the crystal."]}, "run_times": {"this_property": ["r²SCAN single point with electric field gradients (4 atoms, 16,000 k-points): 63 s on 4 vCPUs (Intel Xeon).", "r²SCAN single point with electric field gradients on a coarser k-mesh as a check (4 atoms, 5,488 k-points): 38 s on 4 vCPUs (Intel Xeon).", "r²SCAN single point (4 atoms, 3,200 k-points): 16 s on 4 vCPUs (AMD EPYC).", "Together these used 7.8 vCPU-minutes."]}}